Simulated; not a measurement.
{"formula": "VNiRh6", "space_group": "I4/mmm", "property": "magnetic ground state among collinear orders", "method": {"name": "r²SCAN", "program": "dft", "known_error": "On metals of V to Ni other than oxides and halides in our tests, it told rightly whether a magnet has a net moment or is an antiferromagnet in 82 of 96, made strong magnets' net moments 14% too large on average, and gave moments to 13 of 22 that have no magnetic order. Its competing phases and elements may have used any of our builds. Put on one zero, their energies agreed within 0.13 meV per atom in nine of ten, but about one magnetic run in fifty ended in another state."}, "values": {"magnetic_order": "none", "kind_of_order_is_decided_in_this_method": true, "net_moment_μB_per_formula_unit": 0.0}, "structure": {"cell": {"a": 3.774, "c": 14.816}, "sites": [["V", "2a", 0, 0, 0], ["Ni", "2b", 0, 0, 0.5], ["Rh", "4e", 0, 0, 0.2546], ["Rh", "8g", 0, 0.5, 0.1184]], "relaxed_in": "r²SCAN", "starting_structure": "a calculated one from the Alexandria database"}, "ground_state": {"method": "r²SCAN", "program": "dft", "energy_above_hull_meV_per_atom": 27}, "notes_on_the_results": {"notes": ["No lower state came from starting with parallel or opposed spins."]}}